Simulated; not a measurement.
{"material": "amorphous SiO₂/largely crystalline HfO₂ with an oxide layer of 75% Tc and 25% Nb", "family": "dipole layers between amorphous silica and largely crystalline hafnia", "design": {"dopant": "Nb", "codopant": "Tc", "share": 75}, "added_cations_1e14_per_cm2": {"Nb": 1.81, "Tc": 5.44}, "method": "Learned potentials made this structure. NEP89 quenched the two films, and PET-MAD relaxed them, and then, with every mass set to 25 u, melted the middle of the stack at 5000 K, held it at 3200 K for 4.5 ps, cooled it to 1400 K in 9 ps and then to 100 K, and relaxed it. r²SCAN at 500 eV (PAW, Γ point, dipole correction) then relaxed it for up to 12 steps, towards 0.12 eV/Å. Atoms tagged 0 stayed where the potentials put them, and those tagged 2 moved as one body. The undoped stacks' and crystalline oxides' values were calculated beforehand in the DFT code, with the same PAW files. A threshold shift is the vacuum step of a blank, which is the same stack with a layer of HfO₂, less this stack's. In trials with Tc alone, no chain of bonds joined the silica to the hafnia in 8 of 11 cells. The shift of such a cell is that of two separate faces with the oxide between them, and not of a bonded gate stack.", "check_against_measurements": "This method missed its check: for six elements, differences between mean shifts were 0.32 V off, where 0.25 was allowed and predicting no change gives 0.44. That supports a large change's direction, and not its size. The other quantities are unchecked. No measured shift was compared for Nb. No measured shift was compared for Tc.", "limits": "There is no silicon channel, gate metal or fixed charge, and the layer was put at the interface by hand. The potentials have no explicit long-range electrostatics. PET-MAD's energies favour large dipoles more than r²SCAN's do, so it probably exaggerates differences between layers. The slab's free faces can set its gap. The melt's height is fixed by an assumed volume for each oxide, which the added thickness mostly repeats.", "note": "This is one small glass. Its step scatters from glass to glass by 0.6 to 1.2 V, depending on the layer, so only the mean of many is a prediction. A state's shares are as the DFT code divides it among the atoms, and another division would give other shares.", "zero_of_the_shifts": "The blank only adds HfO₂ to HfO₂, which should shift nothing, yet its vacuum step lies 0.26 ± 0.05 V from that of the stack with no layer, for an unknown cause. So the zero of these shifts is unsure by about that much, and those from the blank were mostly more negative than the measured ones.", "r2SCAN": {"vacuum_step_hafnia_less_silica_eV": -0.835, "slab_gap_eV": 1.162, "highest_filled_state_shares": {"O": 0.94, "Si": 0.0, "Hf": 0.06, "Nb": 0.0, "Tc": 0.0}, "lowest_empty_state_shares": {"O": 0.52, "Si": 0.0, "Hf": 0.01, "Nb": 0.0, "Tc": 0.48}, "threshold_shift_V": -0.141, "largest_force_left_eV_per_angstrom": 0.082, "dopants": {"Nb": {"effective_coordination_number": 5.41, "oxygen_bond_angstrom": 1.967, "share_of_its_oxygens_on_Si": 0.0, "share_of_its_oxygens_on_Hf": 1.0}, "Tc": {"effective_coordination_number": 3.91, "oxygen_bond_angstrom": 1.717, "share_of_its_oxygens_on_Si": 0.0, "share_of_its_oxygens_on_Hf": 0.38}}, "Si_O_Si_bridges": 48, "oxygens_on_one_Si": 0, "O_O_bonds": 0}, "structure_from_the_learned_potentials": {"cell_angstrom": [10.5, 10.5, 32.0], "elements": "O O O O O O Si O Si Si Si O O O O O Si Si Si O O O O O O Si Si Si O O O Si O O O O Si O O O O Si O O O O Si Si O O Si Si O O Si O O O O O Si Si Si Si O O O Si O O O Si O O Hf O O Hf O Hf O O O Hf O Hf O O O O Hf O Hf Hf Hf Hf O O O O O O Hf O O O Hf O Hf O O O O Hf O O Hf Hf O O O Hf O O Hf O Hf O O O Hf Hf O O O Hf Hf O O O O Hf O O O O O O Nb O O Tc O O O Tc Tc O O O O O O O O Tc O O O O O O O Tc Nb Tc O O", "tags": "1011100110110100010100100110001000010111100100001000111100111110010101012111221222212211122121112112112221111211222212122112211221112212211122211111111111111111111111111111111111", "positions_angstrom": [[7.799, 2.617, 9.902], [5.072, 6.774, 6.557], [5.956, 5.667, 9.71], [8.126, 4.323, 11.856], [0.956, 8.315, 12.02], [7.881, 7.636, 6.22], [1.552, 8.604, 6.562], [5.761, 8.262, 10.686], [4.373, 5.306, 9.756], [4.148, 9.952, 6.395], [8.07, 0.019, 11.757], [3.794, 6.426, 10.76], [2.979, 3.093, 6.464], [3.569, 2.165, 12.486], [3.766, 5.393, 8.287], [9.77, 1.144, 8.652], [4.413, 2.364, 6.696], [5.49, 8.839, 12.18], [8.202, 1.289, 9.056], [4.022, 3.862, 10.412], [1.189, 4.68, 8.046], [5.832, 3.13, 6.388], [1.798, 0.254, 12.206], [2.469, 7.542, 7.427], [9.342, 5.638, 5.499], [0.989, 6.757, 11.674], [3.358, 0.626, 11.943], [9.357, 4.074, 5.946], [6.7, 7.83, 8.412], [0.802, 9.751, 7.426], [1.117, 6.503, 10.05], [0.252, 5.694, 8.907], [4.373, 0.968, 5.848], [9.897, 6.681, 7.907], [2.63, 5.498, 5.964], [8.015, 6.797, 10.658], [3.447, 0.871, 8.849], [8.01, 1.564, 12.285], [0.643, 9.879, 10.005], [5.952, 2.936, 11.871], [10.096, 6.041, 12.119], [7.42, 2.819, 6.668], [1.883, 1.278, 8.666], [4.334, 4.798, 12.827], [0.444, 3.66, 5.858], [4.423, 2.023, 8.284], [1.805, 4.212, 6.589], [0.62, 0.262, 8.665], [6.962, 9.547, 12.475], [3.784, 10.035, 7.988], [9.432, 7.019, 6.367], [6.34, 7.835, 6.834], [4.39, 10.006, 12.51], [9.656, 4.891, 9.794], [6.626, 7.154, 9.876], [2.206, 6.273, 12.653], [8.34, 2.939, 5.26], [7.462, 1.465, 7.601], [5.672, 7.242, 19.477], [3.747, 0.625, 10.386], [4.442, 3.43, 11.928], [8.932, 5.506, 11.108], [3.818, 6.306, 12.382], [3.541, 6.37, 7.012], [8.438, 3.956, 7.344], [7.849, 0.062, 10.104], [2.795, 9.296, 5.69], [7.502, 2.878, 11.477], [5.598, 9.187, 6.27], [9.594, 10.093, 12.119], [0.24, 7.899, 5.823], [0.602, 9.809, 11.611], [7.782, 3.047, 24.722], [1.143, 1.305, 22.872], [2.056, 6.486, 22.591], [3.937, 10.136, 21.24], [7.781, 10.048, 24.723], [3.943, 1.294, 25.219], [6.428, 9.526, 20.778], [1.278, 6.542, 26.315], [7.825, 1.296, 26.68], [10.31, 6.544, 24.921], [10.309, 3.044, 24.923], [7.712, 2.97, 22.546], [2.572, 4.793, 26.691], [1.278, 3.042, 26.315], [3.667, 4.744, 23.023], [5.978, 6.11, 21.771], [6.418, 8.282, 22.938], [7.825, 4.795, 26.678], [6.532, 3.042, 26.309], [1.183, 8.359, 22.938], [9.195, 4.794, 25.207], [2.141, 3.128, 22.697], [7.849, 9.229, 19.337], [4.983, 2.88, 18.105], [0.132, 1.293, 26.735], [8.517, 2.532, 20.736], [3.882, 8.998, 16.312], [5.385, 1.292, 26.74], [5.239, 1.627, 19.655], [0.725, 6.673, 21.121], [1.278, 10.042, 26.315], [0.131, 4.794, 26.737], [2.531, 6.546, 24.733], [1.813, 5.374, 16.919], [10.289, 1.178, 21.331], [8.519, 4.79, 22.923], [5.008, 8.111, 21.484], [10.308, 10.043, 24.924], [8.925, 1.286, 23.033], [3.666, 1.329, 23.117], [5.056, 10.043, 24.928], [6.532, 6.542, 26.308], [2.572, 1.296, 26.692], [5.385, 8.292, 26.74], [8.508, 2.319, 18.73], [9.195, 1.293, 25.207], [10.428, 1.556, 19.297], [2.53, 3.048, 24.732], [7.782, 6.547, 24.722], [7.766, 6.662, 22.539], [6.028, 5.736, 17.111], [2.573, 8.295, 26.689], [3.944, 8.293, 25.218], [9.016, 8.331, 23.077], [10.304, 8.326, 21.323], [5.385, 4.793, 26.74], [7.824, 8.294, 26.677], [6.376, 1.13, 22.514], [2.34, 10.035, 22.64], [7.564, 9.948, 22.565], [0.131, 8.292, 26.737], [5.056, 3.043, 24.928], [1.304, 4.809, 19.404], [6.532, 10.042, 26.309], [9.196, 8.293, 25.207], [7.923, 7.553, 17.956], [3.574, 6.502, 21.116], [4.763, 4.467, 19.382], [5.056, 6.542, 24.926], [3.943, 4.792, 25.219], [2.53, 10.049, 24.733], [1.117, 4.76, 22.972], [1.928, 4.046, 14.456], [8.891, 10.112, 21.025], [2.231, 7.931, 18.625], [0.959, 2.888, 20.919], [4.612, 4.806, 21.233], [1.395, 10.354, 17.65], [8.37, 7.485, 20.803], [1.009, 3.206, 19.038], [7.63, 5.076, 19.269], [6.86, 2.915, 17.757], [0.264, 2.826, 12.431], [2.88, 4.929, 15.72], [0.384, 3.031, 14.097], [8.163, 0.438, 18.448], [6.014, 9.435, 18.054], [5.943, 3.49, 21.827], [0.448, 8.048, 16.515], [3.598, 6.324, 15.143], [3.562, 2.966, 21.178], [3.712, 8.309, 23.043], [6.19, 10.056, 15.332], [6.789, 6.333, 18.486], [0.515, 1.542, 14.863], [10.119, 3.48, 17.913], [2.454, 2.658, 18.298], [4.812, 7.503, 12.923], [4.546, 1.161, 16.971], [4.101, 3.884, 16.394], [9.522, 3.818, 14.679], [0.922, 8.769, 17.963], [4.791, 1.389, 21.438], [5.161, 10.029, 16.66], [1.002, 10.04, 21.059], [10.016, 8.718, 19.147]]}, "structure_after_r2SCAN": {"cell_angstrom": [10.5, 10.5, 32.0], "elements": "O O O O O O Si O Si Si Si O O O O O Si Si Si O O O O O O Si Si Si O O O Si O O O O Si O O O O Si O O O O Si Si O O Si Si O O Si O O O O O Si Si Si Si O O O Si O O O Si O O Hf O O Hf O Hf O O O Hf O Hf O O O O Hf O Hf Hf Hf Hf O O O O O O Hf O O O Hf O Hf O O O O Hf O O Hf Hf O O O Hf O O Hf O Hf O O O Hf Hf O O O Hf Hf O O O O Hf O O O O O O Nb O O Tc O O O Tc Tc O O O O O O O O Tc O O O O O O O Tc Nb Tc O O", "tags": "1011100110110100010100100110001000010111100100001000111100111110010101012111221222212211122121112112112221111211222212122112211221112212211122211111111111111111111111111111111111", "positions_angstrom": [[7.799, 2.618, 9.895], [5.072, 6.774, 6.557], [5.945, 5.665, 9.715], [8.122, 4.319, 11.846], [0.971, 8.307, 12.017], [7.881, 7.636, 6.22], [1.552, 8.604, 6.562], [5.754, 8.244, 10.697], [4.363, 5.301, 9.761], [4.148, 9.952, 6.395], [8.06, 0.013, 11.752], [3.777, 6.416, 10.766], [2.979, 3.093, 6.464], [3.565, 2.15, 12.483], [3.766, 5.393, 8.287], [9.77, 1.144, 8.652], [4.413, 2.364, 6.696], [5.472, 8.824, 12.19], [8.202, 1.289, 9.056], [4.013, 3.854, 10.407], [1.189, 4.68, 8.046], [5.832, 3.13, 6.388], [1.777, 0.263, 12.184], [2.469, 7.542, 7.427], [9.342, 5.638, 5.499], [0.985, 6.747, 11.678], [3.345, 0.617, 11.936], [9.357, 4.074, 5.946], [6.7, 7.83, 8.412], [0.802, 9.751, 7.426], [1.114, 6.498, 10.052], [0.252, 5.694, 8.907], [4.373, 0.968, 5.848], [9.897, 6.681, 7.907], [2.63, 5.498, 5.964], [8.013, 6.794, 10.65], [3.447, 0.871, 8.849], [8.024, 1.565, 12.272], [0.636, 9.866, 9.995], [5.945, 2.919, 11.852], [10.085, 6.044, 12.116], [7.42, 2.819, 6.668], [1.883, 1.278, 8.666], [4.326, 4.78, 12.82], [0.444, 3.66, 5.858], [4.423, 2.023, 8.284], [1.805, 4.212, 6.589], [0.62, 0.262, 8.665], [6.937, 9.558, 12.475], [3.784, 10.035, 7.988], [9.432, 7.019, 6.367], [6.34, 7.835, 6.834], [4.359, 9.98, 12.5], [9.656, 4.888, 9.789], [6.622, 7.148, 9.876], [2.193, 6.24, 12.664], [8.34, 2.939, 5.26], [7.462, 1.465, 7.601], [5.301, 7.062, 19.859], [3.752, 0.619, 10.382], [4.435, 3.415, 11.921], [8.929, 5.504, 11.1], [3.805, 6.283, 12.388], [3.541, 6.37, 7.012], [8.438, 3.956, 7.344], [7.837, 0.063, 10.101], [2.795, 9.296, 5.69], [7.495, 2.877, 11.468], [5.598, 9.187, 6.27], [9.582, 10.069, 12.102], [0.24, 7.899, 5.823], [0.595, 9.795, 11.6], [7.367, 2.85, 25.112], [0.743, 1.119, 23.249], [1.67, 6.308, 22.965], [3.532, 9.943, 21.643], [7.366, 9.851, 25.113], [3.528, 1.096, 25.61], [6.021, 9.353, 21.182], [0.862, 6.345, 26.705], [7.41, 1.098, 27.07], [9.894, 6.347, 25.311], [9.894, 2.847, 25.313], [7.31, 2.767, 22.942], [2.157, 4.596, 27.081], [0.863, 2.845, 26.705], [3.284, 4.539, 23.399], [5.59, 5.908, 22.15], [6.013, 8.083, 23.331], [7.41, 4.598, 27.068], [6.117, 2.845, 26.699], [0.768, 8.17, 23.328], [8.78, 4.596, 25.597], [1.745, 2.939, 23.083], [7.434, 9.044, 19.742], [4.624, 2.655, 18.523], [-0.284, 1.096, 27.125], [8.122, 2.333, 21.129], [3.524, 8.865, 16.568], [4.97, 1.095, 27.131], [4.839, 1.396, 20.043], [0.349, 6.496, 21.481], [0.863, 9.845, 26.705], [-0.284, 4.597, 27.127], [2.116, 6.349, 25.124], [1.708, 5.439, 17.18], [9.892, 0.986, 21.708], [8.097, 4.59, 23.314], [4.613, 7.918, 21.882], [9.893, 9.845, 25.314], [8.526, 1.086, 23.42], [3.269, 1.14, 23.502], [4.641, 9.846, 25.318], [6.117, 6.344, 26.698], [2.157, 1.099, 27.082], [4.97, 8.094, 27.13], [8.147, 2.122, 19.134], [8.78, 1.096, 25.598], [10.055, 1.346, 19.665], [2.115, 2.85, 25.122], [7.368, 6.349, 25.112], [7.363, 6.468, 22.927], [5.655, 5.552, 17.48], [2.158, 8.098, 27.079], [3.529, 8.095, 25.608], [8.612, 8.133, 23.462], [9.912, 8.136, 21.706], [4.97, 4.595, 27.13], [7.409, 8.097, 27.067], [5.979, 0.934, 22.928], [1.931, 9.84, 23.025], [7.173, 9.752, 22.966], [-0.284, 8.094, 27.127], [4.641, 2.845, 25.318], [1.096, 4.601, 19.74], [6.117, 9.844, 26.7], [8.781, 8.095, 25.597], [7.537, 7.393, 18.328], [3.192, 6.301, 21.491], [4.382, 4.262, 19.755], [4.641, 6.345, 25.316], [3.528, 4.595, 25.609], [2.115, 9.852, 25.123], [0.735, 4.58, 23.341], [1.706, 3.938, 14.751], [8.489, 9.922, 21.415], [1.852, 7.997, 18.942], [0.552, 2.726, 21.297], [4.223, 4.601, 21.612], [0.678, 10.133, 17.655], [7.962, 7.305, 21.188], [0.651, 3.02, 19.424], [7.259, 4.919, 19.637], [6.487, 2.743, 18.181], [0.309, 2.989, 12.382], [2.704, 4.818, 16.008], [0.238, 2.981, 14.062], [7.741, 0.255, 18.866], [5.602, 9.246, 18.389], [5.551, 3.27, 22.195], [-0.033, 7.592, 16.957], [3.543, 6.075, 15.305], [3.164, 2.762, 21.558], [3.295, 8.102, 23.422], [5.896, 9.858, 15.673], [6.412, 6.161, 18.852], [0.287, 1.406, 14.62], [9.758, 3.33, 18.326], [2.057, 2.384, 18.668], [4.792, 7.484, 12.933], [4.236, 0.996, 17.26], [3.793, 3.693, 16.731], [9.312, 3.69, 14.572], [0.429, 8.577, 18.244], [4.405, 1.189, 21.842], [4.822, 9.853, 16.966], [0.602, 9.851, 21.446], [9.612, 8.56, 19.515]]}, "run_times": ["melt and quench of 2 cells with the learned potential PET-MAD, 64 runs (178 atoms): 2,289 to 5,426 s each on 4 vCPUs (AMD EPYC, Intel Xeon).", "r²SCAN relaxation, 127 runs (178 atoms): 216 to 880 s each on 16 vCPUs (AMD EPYC, Intel Xeon).", "HSE06 single point, 4 runs (178 atoms): 954 to 1,669 s each on 16 vCPUs (AMD EPYC, Intel Xeon)."]}